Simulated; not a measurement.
{"formula": "CaAcAgTe3", "space_group": "P2_1/m", "property": "relaxed structure and formation energy", "method": {"name": "r²SCAN+rVV10", "program": "dft", "known_error": "On compounds with a large volume per atom in our tests, it missed measured formation enthalpies by 0.06 eV per atom and volumes by 1.7% on average."}, "notes": ["A learned potential took the relaxation's first steps, and DFT finished it. No distortion of lower symmetry was looked for, except any that an order of spins or orbitals brings, so the crystal may be unstable against one.", "The values with spin–orbit coupling rest on a further run, with no atom moved. All the others leave it out.", "The hull is built from a list of measured and predicted phases of these elements, in the same method. Most of those were relaxed by a learned potential and then loosely by DFT, which in a few left the potential's cell as it was.", "In our tests the cohesive energies of 22 transition metals missed by 0.4 eV per atom on average, and a compound carries its elements' errors in proportion.", "A label such as Te1 counts that element's sites, in the structure's order.", "The formation energy is relative to fcc Ag, fcc Ca, fcc Ac and trigonal Te.", "Our list of phases has no other structure of this formula, so none was compared.", "Actinium has no stable isotope, so this crystal is radioactive.", "r²SCAN+rVV10 puts Cu's and Ag's filled d levels too high, so such a compound's gap is typically 0.6 to 1.1 eV too narrow, and can close.", "With spin–orbit coupling a gap in r²SCAN+rVV10 is usually too narrow, so it needn't be nearer the real one than the gap without."], "structure": {"cell": {"a": 9.079, "b": 4.47, "c": 9.881, "beta": 103.24}, "sites": [["Ag", "2e", 0.0786, 0.25, 0.0779], ["Ca", "2e", 0.6677, 0.25, 0.6609], ["Ac", "2e", 0.1873, 0.25, 0.7414], ["Te", "2e", 0.093, 0.25, 0.3696], ["Te", "2e", 0.5739, 0.25, 0.3353], ["Te", "2e", 0.7505, 0.25, 0.9899]], "relaxed_in": "r²SCAN+rVV10", "before_relaxation": {"source": "a calculated one from the Alexandria database", "space_group": "P2_1/m", "cell": {"a": 9.166, "b": 4.489, "c": 9.96, "beta": 102.63}, "sites": [["Ag", "2e", 0.0803, 0.25, 0.0804], ["Ca", "2e", 0.6663, 0.25, 0.6627], ["Ac", "2e", 0.1838, 0.25, 0.7405], ["Te", "2e", 0.0929, 0.25, 0.3708], ["Te", "2e", 0.578, 0.25, 0.3376], ["Te", "2e", 0.752, 0.25, 0.9927]]}}, "values": {"formation_energy_eV_per_atom": -1.465, "energy_above_hull_meV_per_atom": 21, "cohesive_energy_eV_per_atom": 4.25, "band_gap_eV": 1.14, "gap_is_direct": false, "least_direct_gap_eV": 1.27, "density_g_per_cm3": 6.45, "volume_Å3_per_atom": 32.53, "magnetic_order": "none", "formation_energy_with_spin_orbit_eV_per_atom": -1.455, "band_gap_with_spin_orbit_eV": 0.93, "least_direct_gap_with_spin_orbit_eV": 1.14, "dimensions_of_bonding": 3, "is_polar": false, "nearest_neighbours_Å": {"Ag–Te": 2.86, "Ca–Te": 3.13, "Ac–Te": 3.32}, "neighbours": {"Ag": "4 Te (1 at 2.86, 2 at 2.89 and 1 at 2.91 Å), 2 Ag at 2.90 Å and 1 Ac at 3.68 Å [AgTe₄ tetrahedron, angles 96 to 120°]", "Ca": "6 Te at 3.13 to 3.18 Å [CaTe₆ octahedron, angles 86 to 95°]", "Ac": "7 Te at 3.32 to 3.58 Å and 1 Ag at 3.68 Å", "Te1": "1 Ag at 2.86 Å, 2 Ca at 3.18 Å and 3 Ac (2 at 3.38 and 1 at 3.58 Å)", "Te2": "3 Ca (1 at 3.13 and 2 at 3.14 Å) and 2 Ac at 3.32 Å", "Te3": "3 Ag (2 at 2.89 and 1 at 2.91 Å), 1 Ca at 3.16 Å and 2 Ac at 3.42 Å"}, "shortest_distances_of_other_pairs_Å": {"Ag–Ca": 3.77}, "lowest_mixture_of_other_formulas": [{"formula": "AcTe2", "space_group": "P4bm", "share_of_atoms": 0.5, "formation_energy_eV_per_atom": -1.687, "structure_is_by_analogy": true}, {"formula": "CaTe", "space_group": "Fm-3m", "share_of_atoms": 0.333, "formation_energy_eV_per_atom": -1.927, "structure_is_from": "the Materials Project"}, {"formula": "Ag", "share_of_atoms": 0.167}], "energy_above_that_mixture_meV_per_atom": 21}, "notes_on_the_results": {"notes": ["Through its 4 Te, Ag shares edges with 2 Ag, 2 Ca and 3 Ac, and corners with 2 Ag (Ag–Te–Ag 102°), 1 Ca and 3 Ac. Through its 6 Te, Ca shares edges with 2 Ag, 4 Ca and 4 Ac, and corners with 1 Ag and 6 Ac. Through its 7 Te, Ac shares faces with 2 Ac, edges with 3 Ag, 4 Ca and 2 Ac, and corners with 3 Ag and 6 Ca.", "No moments survive from a start with parallel spins.", "The band gap is indirect, from Γ to the zone-boundary point k = (0, 0, 0.5). The least direct gap lies at a point near k = (0, 0, 0.33). Here k is in the reciprocal axes of the conventional cell."]}, "run_times": {"relaxation_and_ground_state": ["The learned potential PET-MAD, first guess at the structure, which DFT may not use (12 atoms): 12 s on 4 vCPUs (Intel Xeon).", "r²SCAN+rVV10 single point, 2 runs (12 atoms): 41 s (18 k-points) and 91 s (30 k-points, spin-polarised) on 4 vCPUs (Intel Xeon).", "r²SCAN+rVV10 single point (12 atoms, 100 k-points): 12 s on 16 vCPUs (AMD EPYC).", "r²SCAN+rVV10 relaxation (12 atoms, 30 k-points, 7 steps): 1.8 min on 16 vCPUs (Intel Xeon).", "r²SCAN+rVV10 single point with band energies, 2 runs (12 atoms, 30 k-points): 10 s (bands at 24 k-points) and 12 s (bands at 68 k-points) on 16 vCPUs (AMD EPYC).", "r²SCAN+rVV10 single point with band energies (12 atoms, 30 k-points, bands at 20 k-points): 58 s on 4 vCPUs (Intel Xeon).", "r²SCAN+rVV10+SOC single point with band energies, 2 runs (12 atoms, 18 k-points): 55 s (bands at 14 k-points) and 18 min (with a search for the band edges over many further k-points) on 16 vCPUs.", "Together these used 5.9 vCPU-hours."]}}